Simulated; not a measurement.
{"formula": "NiInZrTe3", "space_group": "P2_1/m", "property": "electric field gradients and quadrupole couplings", "method": {"name": "r²SCAN+rVV10", "program": "our DFT code", "known_error": "In our tests on 74 crystals, 83 quadrupole couplings of various elements lay typically 10% from the measured ones, and within 25% four times in five, though small ones can be far off."}, "notes": ["The gradients are for atoms at rest. Vzz is the tensor's principal value of largest size. A coupling is the size of eQVzz/h, for the isotope's tabulated quadrupole moment Q (Stone, IAEA, INDC(NDS)-0833, 2021). A site's number counts its element's sites in the structure's order.", "Spin–orbit coupling is left out, which can move the gradients at and beside In and Te. In our tests it moved some heavy elements' by next to nothing, and Bi's in Bi₂Se₃ by over half.", "The gradient at Ni is less sure than the known error says. In our repeats of gradients over 0.3 × 10²¹ V/m² that passed our other checks, our DFT code's and VASP's sizes differed by over a quarter at 17 of 48 sites of Ni and 12 of 44 of Ir, against 4% of all others."], "caution": "Some of these results are doubtful; see the notes after them.", "structure": {"cell": {"a": 9.091, "b": 3.933, "c": 9.763, "beta": 111}, "sites": [["Ni", "2e", 0.0897, 0.25, 0.1037], ["In", "2e", 0.2254, 0.25, 0.7442], ["Zr", "2e", 0.7011, 0.25, 0.6753], ["Te", "2e", 0.0877, 0.25, 0.364], ["Te", "2e", 0.5476, 0.25, 0.3468], ["Te", "2e", 0.7908, 0.25, 0.9838]], "relaxed_in": "r²SCAN+rVV10", "starting_structure": "a calculated one from the Alexandria database"}, "values": {"sites": {"Ni": {"Vzz_1e21_V_per_m2": 3.72, "asymmetry": 0.9, "isotope": "61Ni", "quadrupole_coupling_size_MHz": 14.6, "highest_NQR_line_MHz": 8.21}, "In": {"Vzz_1e21_V_per_m2": 3.38, "asymmetry": 0.56, "Vzz_axis": "at 85° to its shortest bond (to Te)", "isotope": "115In", "quadrupole_coupling_size_MHz": 63.0, "highest_NQR_line_MHz": 10.2}, "Zr": {"Vzz_1e21_V_per_m2": -2.51, "asymmetry": 0.02, "isotope": "91Zr", "quadrupole_coupling_size_MHz": 10.7, "highest_NQR_line_MHz": 3.2}, "Te1": {"Vzz_1e21_V_per_m2": -10.3, "asymmetry": 0.85}, "Te2": {"Vzz_1e21_V_per_m2": 10.5, "asymmetry": 0.67}, "Te3": {"Vzz_1e21_V_per_m2": 14.6, "asymmetry": 1.0}}}, "ground_state": {"method": "r²SCAN+rVV10", "program": "our DFT code", "energy_above_hull_meV_per_atom": 89, "magnetic_order": "none"}, "notes_on_the_results": {"notes": ["By Löwdin's projections, In's p orbital along the axis of Vzz holds 0.38 electrons, and the two across it 0.43 each on average. These counts move charge from anions to cations, so they compare only between sites with like neighbours, and to about 0.03 electron. In our tests an imbalance of under 0.2 electron followed the gradient poorly.", "At Ni, Zr, Te1, Te2 and Te3, a coarser mesh of k-points may change the gradient by up to a quarter, or by 0.04 × 10²¹ V/m² where it is small.", "Where the asymmetry is near 1, Vzz's sign and axis say little."]}, "run_times": {"this_property": ["Our DFT code, r²SCAN+rVV10 single point with electric field gradients, 2 runs (12 atoms): 27 s (280 k-points) and 40 s (560 k-points) on 16 vCPUs (AMD EPYC).", "Our DFT code, r²SCAN+rVV10 single point (12 atoms, 280 k-points): 32 s on 16 vCPUs (AMD EPYC).", "Together these used 26 vCPU-minutes."]}}